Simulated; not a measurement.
{"formula": "Sc9Al3N2", "space_group": "P-3m1", "property": "phonon spectrum", "method": {"name": "harmonic phonons by finite displacements in r²SCAN", "program": "The DFT code for the forces and phonopy 4.13 for the interpolation, with our own scripts for the force constants and sums", "known_error": "In our tests on crystals that r²SCAN makes magnetic metals, the highest optical frequency at Γ, without any longitudinal shift, was typically 4% from the measured one and at worst 19% (12 crystals), but it gave a stable ferromagnet (hcp Co) a large imaginary mode in two programs."}, "notes": ["The force constants are from frozen waves at 4 distinct wavevectors, on a superlattice that is at least 12 Å across.", "The electrons are smeared by 0.15 eV, which weakens any anomaly that comes from the Fermi surface.", "The sums over the modes are given whether or not the crystal survives to each temperature, and leave out anharmonicity, thermal expansion, the electrons' part and the spins' part.", "The k-points can move a metal's low modes far: in our tests a denser mesh raised one by half in one metal, and made a large imaginary one real in another.", "The spectrum is that of this magnetic state, and weak moments that the real metal lacks could hide an instability.", "An instability that the Fermi surface causes between the calculated wavevectors could be missed, as could a weak one to a uniform strain.", "The Debye temperature is that of a Debye spectrum with the same mean frequency, and can lie far from the usual one, which rests on the sound waves.", "The dispersion's lines are in the reciprocal axes of the conventional cell, and run from Γ up to the wave that doubles the primitive cell. A point with * is interpolated, which is least sure for the lowest branches, and can make a real mode imaginary."], "caution": "The crystal's structure or ground state is in some doubt; see the notes after the results.", "values": {"has_imaginary_modes": false, "highest_frequency_cm-1": 491, "optical_frequencies_at_gamma_cm-1": [118, 118, 120, 120, 136, 141, 177, 177, 193, 193, 206, 208, 210, 212, 212, 213, 213, 230, 232, 232, 234, 234, 238, 244, 244, 246, 255, 255, 275, 275, 275, 288, 353, 467, 467, 470, 487, 491, 491], "frequencies_at_zone_boundary_cm-1": {"A": [69, 69, 101, 101, 108, 108, 108, 141, 157, 180, 180, 182, 194, 195, 195, 206, 207, 207, 219, 219, 232, 233, 233, 236, 236, 239, 246, 246, 246, 253, 253, 268, 268, 280, 283, 354, 466, 466, 475, 480, 490, 490], "M": [94, 103, 107, 121, 126, 159, 160, 162, 165, 168, 170, 171, 173, 182, 183, 191, 197, 205, 215, 216, 226, 232, 234, 235, 238, 241, 242, 245, 245, 246, 251, 251, 256, 260, 309, 329, 466, 474, 478, 480, 483, 487], "L": [106, 114, 127, 133, 144, 150, 151, 152, 158, 162, 164, 168, 175, 180, 181, 190, 199, 210, 217, 228, 229, 232, 232, 234, 238, 239, 240, 245, 246, 247, 250, 251, 257, 259, 304, 334, 467, 472, 476, 477, 479, 483]}, "dispersion_cm-1": {"(ζ, 0, 0)": {"ζ = 0": [0, 0, 0, 118, 118, 120, 120, 136, 141, 177, 177, 193, 193, 206, 208, 210, 212, 212, 213, 213, 230, 232, 232, 235, 235, 238, 244, 244, 246, 255, 255, 275, 275, 275, 288, 353, 467, 467, 470, 487, 491, 491], "ζ = 1/4*": [61, 65, 105, 109, 119, 133, 139, 141, 145, 174, 183, 183, 184, 197, 198, 201, 205, 210, 212, 217, 229, 232, 234, 235, 236, 238, 241, 243, 246, 251, 253, 264, 267, 267, 297, 344, 467, 471, 471, 485, 487, 489], "ζ = 1/2": [94, 103, 107, 121, 126, 159, 160, 162, 165, 168, 170, 171, 173, 182, 183, 191, 197, 205, 215, 216, 226, 232, 234, 235, 238, 241, 242, 245, 245, 246, 251, 251, 256, 260, 309, 329, 466, 474, 478, 480, 483, 487]}, "(ζ, ζ, 0)": {"ζ = 0": [0, 0, 0, 118, 118, 120, 120, 136, 141, 177, 177, 193, 193, 206, 208, 210, 212, 212, 213, 213, 230, 232, 232, 235, 235, 238, 244, 244, 246, 255, 255, 275, 275, 275, 288, 353, 467, 467, 470, 487, 491, 491], "ζ = 1/3*": [105, 109, 109, 139, 139, 148, 150, 150, 153, 166, 173, 173, 179, 181, 181, 196, 196, 204, 226, 229, 232, 232, 233, 233, 238, 238, 238, 240, 243, 243, 247, 247, 256, 258, 319, 319, 471, 471, 475, 477, 487, 487], "ζ = 1/2": [94, 103, 107, 121, 126, 159, 160, 162, 165, 168, 170, 171, 173, 182, 183, 191, 197, 205, 215, 216, 226, 232, 234, 235, 238, 241, 242, 245, 245, 246, 251, 251, 256, 260, 309, 329, 466, 474, 478, 480, 483, 487]}, "(0, 0, ζ)": {"ζ = 0": [0, 0, 0, 118, 118, 120, 120, 136, 141, 177, 177, 193, 193, 206, 208, 210, 212, 212, 213, 213, 230, 232, 232, 235, 235, 238, 244, 244, 246, 255, 255, 275, 275, 275, 288, 353, 467, 467, 470, 487, 491, 491], "ζ = 1/4*": [43, 43, 81, 112, 112, 114, 114, 117, 164, 176, 176, 192, 198, 198, 205, 207, 209, 209, 215, 215, 231, 232, 232, 235, 235, 238, 245, 245, 246, 254, 254, 272, 272, 277, 286, 354, 467, 467, 472, 484, 491, 491], "ζ = 1/2": [69, 69, 101, 101, 108, 108, 108, 141, 157, 180, 180, 182, 194, 195, 195, 206, 207, 207, 219, 219, 232, 233, 233, 236, 236, 239, 246, 246, 246, 253, 253, 268, 268, 280, 283, 354, 466, 466, 475, 480, 490, 490]}}, "density_of_states": {"bin_width_cm-1": 25, "percent_of_modes": [0, 0, 1, 2, 7, 7, 10, 12, 8, 25, 9, 1, 2, 2, 0, 0, 0, 0, 6, 8]}, "mean_frequency_cm-1": 242, "mean_frequency_by_element_cm-1": {"Sc": 201, "Al": 229, "N": 449}, "debye_temperature_of_the_mean_frequency_K": 464, "widest_gap_cm-1": 110, "branch_groups": [{"branches": 36, "range_cm-1": [0, 354], "kinetic_energy_percent": {"Sc": 73, "Al": 25}}, {"branches": 6, "range_cm-1": [464, 491], "kinetic_energy_percent": {"N": 89, "Sc": 11}}], "zero_point_energy_meV_per_atom": 45.0, "vibrational_free_energy_meV_per_atom": {"50 K": 45, "100 K": 43, "200 K": 31, "298 K": 10, "600 K": -97, "1000 K": -296}, "vibrational_entropy_J_per_K_mol_atoms": {"50 K": 1.1, "100 K": 5.9, "200 K": 16.7, "298 K": 25.0, "600 K": 41.3, "1000 K": 53.8}, "isochoric_heat_capacity_J_per_K_mol_atoms": {"50 K": 3.3, "100 K": 11.4, "200 K": 19.3, "298 K": 22.0, "600 K": 24.1, "1000 K": 24.6}, "isochoric_specific_heat_at_298_K_J_per_g_K": 0.599, "mean_on_site_force_constant_N_per_m": {"Sc": 121, "Al": 85, "N": 172}, "rms_displacement_along_one_axis_at_298_K_Å": {"Sc": 0.081, "Al": 0.082, "N": 0.072}, "rms_displacement_along_one_axis_at_0_K_Å": {"Sc": 0.046, "Al": 0.054, "N": 0.054}, "rms_displacement_by_axis_at_298_K_Å": {"Sc": {"c": 0.08, "perpendicular to c": 0.081}, "Al": {"c": 0.082, "perpendicular to c": 0.082}, "N": {"c": 0.072, "perpendicular to c": 0.072}}}, "structure": {"cell": {"a": 6.252, "c": 7.669}, "sites": [["Sc", "3e", 0.5, 0, 0], ["Sc", "6i", 0.1693, 0.8307, 0.3297], ["Al", "1a", 0, 0, 0], ["Al", "2d", "1/3", "2/3", 0.6642], ["N", "2d", "1/3", "2/3", 0.1638]], "relaxed_in": "r²SCAN", "starting_structure": "a calculated one from the Alexandria database"}, "ground_state": {"method": "r²SCAN", "program": "dft", "energy_above_hull_meV_per_atom": 35, "magnetic_order": "ferromagnetic", "kind_of_order_is_decided_in_this_method": false}, "notes_on_the_results": {"notes": ["The zone's boundary is listed only where a wave doubles the cell. The softest mode there has 83% of its kinetic energy on Sc and 11% on Al, and moves the atoms mostly perpendicular to c. Sc moves furthest.", "The forces are those of its calculated ferromagnetic order at 0 K.", "The remaining notes are on the crystal's structure and ground state.", "The magnetic order is undecided, since the lowest states are too close to rank with confidence. DFT often gives a metal weak moments that the real one lacks, so this one's may not be real."]}, "run_times": {"this_property": ["r²SCAN single point, 48 runs (spin-polarised): from 27 s (14 atoms, 8×8×8 k-mesh) to 8.9 min (28 atoms, 256 k-points) on 16 vCPUs, summing to 3.6 h.", "phonopy, phonon spectrum and thermal properties from given force constants (14 atoms): 2 s on 4 vCPUs (Intel Xeon).", "phonopy, phonon density of states from given force constants (14 atoms): 2 s on 4 vCPUs (Intel Xeon).", "phonopy, phonon dispersion from given force constants (14 atoms): 1 s on 4 vCPUs (Intel Xeon).", "Together these used 58 vCPU-hours."]}}